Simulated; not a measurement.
{"formula": "TlCeI4", "space_group": "C2/m", "property": "magnetic ground state among collinear orders", "method": {"name": "r²SCAN+rVV10", "program": "dft", "known_error": "On compounds of Ce, Yb and the actinides in our tests, it told rightly whether a magnet has a net moment or is an antiferromagnet in 29 of 41, and gave moments to 30 of 43 that have no magnetic order. Its competing phases and elements may have used any of our builds. Put on one zero, their energies agreed within 0.13 meV per atom in nine of ten, but about one magnetic run in fifty ended in another state."}, "notes": ["The moments are spins alone, and a site's is that within a sphere whose radius is about 0.4 of its atom's shortest bond.", "r²SCAN leaves the 4f electron of trivalent Ce at the Fermi level, which can make an insulator a metal. A partly filled 4f shell has several states in r²SCAN, and a calculation can end in one that is up to 0.1 eV per atom above the lowest.", "The ground state leaves out spin–orbit coupling, which may narrow its gap.", "The moment on Ce is the spin alone, without the orbital moment, which opposes the spin and is usually larger."], "caution": "Some of these results are doubtful; see the notes after them.", "structure": {"cell": {"a": 13.969, "b": 4.651, "c": 8.594, "beta": 102.89}, "sites": [["Tl", "2a", 0, 0, 0], ["Ce", "2d", 0, 0.5, 0.5], ["I", "4i", 0.1285, 0, 0.3961], ["I", "4i", 0.366, 0, 0.161]], "relaxed_in": "r²SCAN+rVV10", "starting_structure": "a calculated one from the Alexandria database"}, "values": {"magnetic_order": "ferromagnetic", "kind_of_order_is_decided_in_this_method": false, "net_moment_μB_per_formula_unit": 1.0, "magnetisation_T": 0.043, "site_moments_μB": {"Ce": 1.03}, "list_of_orders": [{"order": "spins opposed in half of the Ce–Ce pairs at 4.65 Å, 1/4 at 7.36 Å and none at 8.59 Å", "energy_meV_per_magnetic_atom": -115}, {"order": "spins opposed in all of the Ce–Ce pairs at 4.65 Å, half at 7.36 Å and half at 8.59 Å", "energy_meV_per_magnetic_atom": -1.6}, {"order": "spins opposed in all of the Ce–Ce pairs at 4.65 Å, half at 7.36 Å and none at 8.59 Å", "energy_meV_per_magnetic_atom": -0.3}, {"order": "spins opposed in all of the Ce–Ce pairs at 4.65 Å, half at 7.36 Å and all at 8.59 Å", "energy_meV_per_magnetic_atom": -0.3}, {"order": "parallel spins", "energy_meV_per_magnetic_atom": 0}]}, "ground_state": {"method": "r²SCAN+rVV10", "program": "dft", "energy_above_hull_meV_per_atom": 69}, "notes_on_the_results": {"notes": ["By their coarse meshes of k-points, the list's energies can be several meV off.", "The magnetic order is undecided, since the lowest states are too close to rank with confidence. One of them has opposed spins and no net moment, and the values are for another.", "This is the lowest state found from 14 collinear starts. The list's distances and energies, per Ce, are from rougher runs with fewer k-points, on the structure relaxed from parallel spins. With the full k-points, and relaxed only where that promised a gain, the best other state (spins opposed in all of the pairs at 4.65 Å, half at 7.36 Å and none at 8.59 Å) lies 0.1 meV per Ce higher. The list leaves out further states, from −0.3 up.", "The rougher runs and the final ones disagree by far more than their k-points explain, so they probably reached different fillings of the orbitals. So the differences from parallel spins in the list aren't couplings of the spins, and the order is in doubt.", "Its bands and formation energy have no values with spin–orbit coupling, since the further runs for that didn't find the crystal's gap again, even without the coupling.", "The sizes of their spin moments in μB with the coupling, and in brackets without it, are: Ce 1.03 (1.02), net 0.99 (1.00) per formula unit.", "Beside the open 4f shell of trivalent Ce, the gap in r²SCAN+rVV10 usually opens at the 4f levels, and one of this size was typically a third of HSE06's in our tests."]}}